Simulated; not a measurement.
{"subject": "A step of wet etching: the Ga–As bond of Ga(OH)₂(H₂O)–AsH₂, attacked in water by water, with no further water molecules", "context": "The cluster is a free molecule that stands for one site of GaAs, with no lattice to hold it. A metal starts with at most four neighbours here, fewer than it has in many solids, and so may react far more easily than its film. Its levels include its uptake of water, which is taken to be fast, so they aren't like for like with a nonmetal's. It can take up only the case's own few waters, which it shares with any second metal, so it may still have too few. The etchant is met in rinses and every aqueous bath. Clusters and etchants are crossed systematically, so this needn't be a workable etch, and one step's rate isn't a film's etch rate.", "cluster_smiles": "[OH][Ga:1]([OH])(<-[OH2])[AsH2:2]", "etchant_smiles": "[OH2:3]", "numbered_atoms": "1 is the centre, 2 leaves it, and 3 or an atom like it attacks. Protons on N, O, S and halogens are free to move, so the names are of the starting forms.", "total_charge": 0, "method": {"search": "A learned potential (OrbMol-v2), with a correction for the solvent that we fitted to DFT, searched at random for the complexes, intermediates and saddles, with protons passing directly or by way of the other molecules. It kept only paths on which the named etchant breaks the named bond, though a water may bind the centre too, and which leave the cluster's other bonds whole. So an attack by another of the molecules, on another bond or on a capping group may be faster. Most of that search ran on a quicker network that we taught to copy the potential, which then refined the lowest. A second search tried more of the waters on each metal, and other ways of sharing them and their protons, at the minima and saddles of the likelier paths, and a third did so again at those that then seemed to decide the barrier. DFT converged those that seemed clearly lower, and ωB97M-V chose among them. B3LYP-D4 binds each of a metal's ligands about 10 kJ/mol more weakly than ωB97M-V. That, and its liking for H₃O⁺, were then allowed for in choosing those forms, the paths and the side wells. All structures are closed shells, so no path by way of radicals, or of the solid's own electrons and holes, was searched.", "structures_and_vibrations": "B3LYP-D4 in PySCF, in a C-PCM continuum of water with SMD's radii (but at least 2 Å for metals), then converged the lowest candidates, followed each saddle downhill to both its ends by relaxations in short steps, and gave the vibrations, by differences of its forces. Its basis is def2-SVP on H to F, and def2-TZVP on heavier atoms without the main groups' f functions, with diffuse functions on N, chalcogens and halogens. Every structure, vibration and energy here is from DFT or beyond. ", "energies": "Final energies are single points by PySCF, in the def2-TZVPD basis with density fitting, in SMD's continuum of water at 25 °C, with SMD18's radii for Br and I and at least 2 Å for each metal. Elements past Kr have def2's scalar-relativistic core potentials, and there is no other relativity, no spin–orbit coupling and no counterpoise correction. The second continuum is C-PCM, with 1.2 times the van der Waals radii (1.32 Å for H, and at least 2.4 Å for metals) and no surface tensions. The values in a vacuum are on the same structures. There most ions with two or more negative charges don't bind their last electrons, which only the basis holds in. CCSD(T) is a composite estimate of its basis limit in a vacuum, with ωB97M-V's solvation energy added: Hartree–Fock in quadruple zeta, MP2's correlation extrapolated from triple and quadruple zeta (both by PySCF), and Psi4's DLPNO-CCSD(T) less its local MP2 in triple zeta, with its normal cut-offs, but for a tight one on pairs and looser ones on triples. The bases are jun-cc-pV(n+d)Z for H, B to F and Al to Cl, cc-pwCVnZ for the d block, and aug-cc-pwCVnZ less its highest diffuse shell for the heavier p block, with core potentials from Cu on. The d block's outer cores and the heavier p block's d shells are correlated, and other cores are frozen. On 14 small reactions of ours, the local approximation was 0.014 eV (0.6% of their mean size) from canonical CCSD(T) on average, and at most 0.04 eV (3%), and bound every complex a little too weakly.", "charges_and_bond_orders": "Charges, Wiberg's bond orders (both in intrinsic atomic orbitals) and frontier levels are ωB97M-V's in SMD. Atoms are numbered by their lines in that point's own structure, and angles are in degrees.", "free_energies": "A free energy adds to each method's energy the zero-point and thermal terms of a rigid rotor and harmonic oscillator, with Grimme's free-rotor entropy for soft modes, at 1 mol/L. Each state is the lowest arrangement that was found for it, with no symmetry number or entropy of conformers, so values are for one bond. Changes of conformer and of hydrogen bonds, the moves of protons away from an intermediate's centre or within the reactants' and products' complexes, and a metal's uptake of water are all taken to be fast.", "barriers_and_rates": "The barrier is the largest rise in free energy along the path, from the separate reactants, their complex, or any intermediate that is reached before that rise's top. B3LYP-D4, with estimated thermal terms, judges which minima off the path are so reached. But where such a minimum seemed deep enough to raise the barrier, and its way in lay within about 30 kJ/mol of that top, ωB97M-V at 25 °C settles it for all methods. Every method's barrier is along the path that is lowest by ωB97M-V, which needn't be its own lowest. Rates are Eyring's, with no tunnelling or recrossing. The continuum is that of pure water at 25 °C at every temperature, which is a rough stand-in for a hot or concentrated bath, and its own entropy is counted in the energy. Bringing molecules together costs a gas's entropy here, so a barrier from the separate reactants probably grows too fast with temperature, by roughly 15 kJ/mol in 100 K, and these rates give no reliable activation energy."}, "known_errors": "These calculations missed their check against measurements, in every method. On 31 measured rates of molecules in water, ωB97M-V's barriers are 13 kJ/mol (17%) off on average, which is over a hundredfold in rate. It orders 49 of 53 clearly different pairs of molecules' rates rightly, but its differences are about as far off as the measured ones are large. Against 19 etch rates of Si, Ge and their compounds, each taken as one site's barrier, it's 27 kJ/mol (30%) off, and orders only 16 of 21 clear pairs rightly, so it doesn't predict selectivities. Its 22 activation energies are 30 kJ/mol (51%) too low on average. No molecule tested an oxidation, fluoride's attack on Si, or any bond of Si or Ge but Si–O, and nothing tested HfO₂, ZrO₂, a low-k film or any III–V compound but AlN. For metals, ωB97M-V's barriers are 15 kJ/mol (29%) too low on average for eight exchanges on dissolved Al and Ga. Against nine etch rates of metals' oxides they are 44 (54%) too low, and order only 8 of 14 clear pairs rightly. In our own tests, three new searches in place of the one, with an earlier and less thorough way of following them up, moved 102 barriers by 4 kJ/mol (6%) on average, 13 of them by over 10, and by at most 26. Converging and vibrating the structures again in a triple-zeta basis on every atom moved 21 smaller cases' barriers by 1.2 kJ/mol (1.4%) on average, and by at most 4. The forces leave out the grid's response. Adding it, on a finer grid, moved 34 structures' free energies by 0.3 kJ/mol on average (0.4% of a typical barrier), and by at most 3.", "separate_reactants": {"about": "The zero of every level is the cluster alone at 1 mol/L, and the etchant together with its waters at 55.3 mol/L, each in the continuum. Its metal has taken up no more water there, so the other levels include any that it then binds.", "cluster": {"centre": "Ga2", "centre's_charge": 1.08, "centre's_neighbours": [{"atoms": "Ga2–As5", "group": "AsH₂, which leaves", "length_ang": 2.428, "bond_order": 0.95, "charge": -0.14}, {"atoms": "Ga2–O1", "group": "OH", "length_ang": 1.856, "bond_order": 0.68, "charge": -0.94, "hydrogen_bonds_accepted": 0, "angle_from_the_leaving_atom": 122}, {"atoms": "Ga2–O3", "group": "OH₂", "length_ang": 2.097, "bond_order": 0.33, "charge": -0.68, "hydrogen_bonds_accepted": 0, "angle_from_the_leaving_atom": 106}, {"atoms": "Ga2–O4", "group": "OH", "length_ang": 1.854, "bond_order": 0.68, "charge": -0.94, "hydrogen_bonds_accepted": 0, "angle_from_the_leaving_atom": 123}], "highest_filled_eV": -8.891, "lowest_empty_eV": 0.555}, "etchant_with_its_waters": {"molecules": "H₂O", "highest_filled_eV": -11.678}}, "mechanism": "hydrolysis, in which the metal's uptake of water isn't counted as a step of its own", "lowest_path_found": [{"point": "the reactants' complex", "molecules": "AsGaH₆O₃ + H₂O", "free_energy_at_25_C_kJ_per_mol": {"ωB97M-V": 7.5, "PBE0-D3(BJ)": 2.6, "r²SCAN-D4": 0.8, "LC-ωPBE-D3(BJ)": 9.0, "CCSD(T)": 10.8, "ωB97M-V in C-PCM": 0.7}, "energy_without_thermal_terms_by_ωB97M-V_kJ_per_mol": -31.1, "centre": "Ga2", "centre's_charge": 1.08, "centre's_neighbours": [{"atoms": "Ga2–As5", "group": "AsH₂, which leaves", "length_ang": 2.427, "bond_order": 0.96, "charge": -0.13}, {"atoms": "Ga2–O1", "group": "OH", "length_ang": 1.877, "bond_order": 0.63, "charge": -0.9, "hydrogen_bonds_accepted": 1, "angle_from_the_leaving_atom": 121}, {"atoms": "Ga2–O3", "group": "OH₂", "length_ang": 2.068, "bond_order": 0.36, "charge": -0.7, "hydrogen_bonds_accepted": 0, "angle_from_the_leaving_atom": 110}, {"atoms": "Ga2–O4", "group": "OH", "length_ang": 1.855, "bond_order": 0.68, "charge": -0.94, "hydrogen_bonds_accepted": 0, "angle_from_the_leaving_atom": 123}], "imaginary_modes_counted_as_real_per_cm": ["28i"]}, {"point": "saddle 1", "what": "Between the two ends of its descents, H9 moves from O4 to O6 and H13 moves from O6 to As5.", "unstable_mode_per_cm": "1237i", "that_mode_mostly_changes": ["O6–H13", "As5–H13"], "free_energy_at_25_C_kJ_per_mol": {"ωB97M-V": 98.1, "PBE0-D3(BJ)": 81.9, "r²SCAN-D4": 76.3, "LC-ωPBE-D3(BJ)": 84.0, "CCSD(T)": 107.4, "ωB97M-V in C-PCM": 103.3}, "energy_without_thermal_terms_by_ωB97M-V_kJ_per_mol": 72.5, "centre": "Ga2", "centre's_charge": 1.14, "centre's_neighbours": [{"atoms": "Ga2–As5", "group": "AsH₃, which leaves", "length_ang": 2.456, "bond_order": 0.77, "charge": 0.05}, {"atoms": "Ga2–O1", "group": "OH", "length_ang": 1.86, "bond_order": 0.67, "charge": -0.95, "hydrogen_bonds_accepted": 0, "angle_from_the_leaving_atom": 118}, {"atoms": "Ga2–O3", "group": "OH", "length_ang": 1.86, "bond_order": 0.67, "charge": -0.95, "hydrogen_bonds_accepted": 0, "angle_from_the_leaving_atom": 119}, {"atoms": "Ga2–O4", "group": "OH", "length_ang": 1.911, "bond_order": 0.57, "charge": -0.9, "hydrogen_bonds_accepted": 1, "angle_from_the_leaving_atom": 96}], "other_changing_bonds": [{"atoms": "O4–H9", "length_ang": 1.568, "bond_order": 0.18}, {"atoms": "As5–H13", "length_ang": 1.733, "bond_order": 0.58}, {"atoms": "O6–H9", "length_ang": 1.029, "bond_order": 0.66}, {"atoms": "O6–H13", "length_ang": 1.304, "bond_order": 0.34}]}, {"point": "intermediate 1", "what": "an intermediate with the bond whole, and no new group other than water on the metal", "molecules": "AsGaH₆O₃ + H₂O", "free_energy_at_25_C_kJ_per_mol": {"ωB97M-V": 27.1, "PBE0-D3(BJ)": 24.2, "r²SCAN-D4": 22.4, "LC-ωPBE-D3(BJ)": 13.1, "CCSD(T)": 31.4, "ωB97M-V in C-PCM": 44.3}, "energy_without_thermal_terms_by_ωB97M-V_kJ_per_mol": 5.8, "centre": "Ga2", "centre's_charge": 1.22, "centre's_neighbours": [{"atoms": "Ga2–As5", "group": "AsH₃, which leaves", "length_ang": 2.512, "bond_order": 0.63, "charge": 0.37}, {"atoms": "Ga2–O1", "group": "OH", "length_ang": 1.85, "bond_order": 0.68, "charge": -0.94, "hydrogen_bonds_accepted": 0, "angle_from_the_leaving_atom": 108}, {"atoms": "Ga2–O3", "group": "OH", "length_ang": 1.843, "bond_order": 0.69, "charge": -0.94, "hydrogen_bonds_accepted": 0, "angle_from_the_leaving_atom": 110}, {"atoms": "Ga2–O4", "group": "OH", "length_ang": 1.86, "bond_order": 0.63, "charge": -0.9, "hydrogen_bonds_accepted": 1, "angle_from_the_leaving_atom": 107}], "imaginary_modes_counted_as_real_per_cm": ["41i"]}, {"point": "saddle 2", "what": "Between the two ends of its descents, Ga2–As5 breaks.", "unstable_mode_per_cm": "78i", "that_mode_mostly_changes": ["Ga2–As5"], "free_energy_at_25_C_kJ_per_mol": {"ωB97M-V": 30.4, "PBE0-D3(BJ)": 37.5, "r²SCAN-D4": 28.2, "LC-ωPBE-D3(BJ)": 28.5, "CCSD(T)": 37.6, "ωB97M-V in C-PCM": 37.5}, "energy_without_thermal_terms_by_ωB97M-V_kJ_per_mol": 4.2, "centre": "Ga2", "centre's_charge": 1.25, "centre's_neighbours": [{"atoms": "Ga2–As5", "group": "AsH₃, which leaves", "length_ang": 2.92, "bond_order": 0.34, "charge": 0.25}, {"atoms": "Ga2–O1", "group": "OH", "length_ang": 1.848, "bond_order": 0.68, "charge": -0.94, "hydrogen_bonds_accepted": 0, "angle_from_the_leaving_atom": 90}, {"atoms": "Ga2–O3", "group": "OH", "length_ang": 1.85, "bond_order": 0.67, "charge": -0.94, "hydrogen_bonds_accepted": 0, "angle_from_the_leaving_atom": 90}, {"atoms": "Ga2–O4", "group": "OH", "length_ang": 1.853, "bond_order": 0.66, "charge": -0.95, "hydrogen_bonds_accepted": 0, "angle_from_the_leaving_atom": 87}, {"atoms": "Ga2–O6", "group": "OH₂", "length_ang": 2.111, "bond_order": 0.31, "charge": -0.68, "hydrogen_bonds_accepted": 0, "angle_from_the_leaving_atom": 176}]}, {"point": "the products' complex", "molecules": "GaH₅O₄ + AsH₃", "free_energy_at_25_C_kJ_per_mol": {"ωB97M-V": 17.8, "PBE0-D3(BJ)": 23.2, "r²SCAN-D4": 16.8, "LC-ωPBE-D3(BJ)": 15.6, "CCSD(T)": 20.2, "ωB97M-V in C-PCM": 32.1}, "energy_without_thermal_terms_by_ωB97M-V_kJ_per_mol": -5.1, "centre": "Ga2", "centre's_charge": 1.38, "centre's_neighbours": [{"atoms": "Ga2–As5", "group": "AsH₃, which leaves", "length_ang": 3.872, "bond_order": 0, "charge": 0.13}, {"atoms": "Ga2–O1", "group": "OH", "length_ang": 1.833, "bond_order": 0.7, "charge": -0.94, "hydrogen_bonds_accepted": 0}, {"atoms": "Ga2–O3", "group": "OH", "length_ang": 1.828, "bond_order": 0.72, "charge": -0.93, "hydrogen_bonds_accepted": 0}, {"atoms": "Ga2–O4", "group": "OH", "length_ang": 1.838, "bond_order": 0.69, "charge": -0.94, "hydrogen_bonds_accepted": 0}, {"atoms": "Ga2–O6", "group": "OH₂", "length_ang": 2.03, "bond_order": 0.35, "charge": -0.68, "hydrogen_bonds_accepted": 0}], "imaginary_modes_counted_as_real_per_cm": ["41i"]}], "barrier": {"at_25_C_kJ_per_mol": {"ωB97M-V": 98.1, "PBE0-D3(BJ)": 81.9, "r²SCAN-D4": 76.3, "LC-ωPBE-D3(BJ)": 84.0, "CCSD(T)": 107.4, "ωB97M-V in C-PCM": 103.3}, "range_over_the_methods_kJ_per_mol": 31.1, "that_range_as_percent_of_ωB97M-V's_barrier": 32, "by_ωB97M-V_it_runs": "from the separate reactants to saddle 1", "its_parts_by_ωB97M-V_kJ_per_mol": {"energy_in_a_vacuum": 63.1, "the_continuum": 9.3, "zero_point_energy": -3.3, "thermal_enthalpy": -4.8, "minus_T_times_entropy": 33.7}, "the_same_rise_by_the_structures'_B3LYP-D4_kJ_per_mol": 85.6}, "rates": [{"celsius": 25, "barrier_by_ωB97M-V_kJ_per_mol": 98.1, "log10_of_the_rate_per_second_in_pure_water": {"ωB97M-V": -4.4, "PBE0-D3(BJ)": -1.6, "r²SCAN-D4": -0.6, "LC-ωPBE-D3(BJ)": -1.9, "CCSD(T)": -6.0, "ωB97M-V in C-PCM": -5.3}}, {"celsius": 80, "barrier_by_ωB97M-V_kJ_per_mol": 104.1, "log10_of_the_rate_per_second_in_pure_water": {"ωB97M-V": -2.5, "PBE0-D3(BJ)": -0.1, "r²SCAN-D4": 0.7, "LC-ωPBE-D3(BJ)": -0.4, "CCSD(T)": -3.9, "ωB97M-V in C-PCM": -3.3}}, {"celsius": 160, "barrier_by_ωB97M-V_kJ_per_mol": 112.7, "log10_of_the_rate_per_second_in_pure_water": {"ωB97M-V": -0.6, "PBE0-D3(BJ)": 1.3, "r²SCAN-D4": 2.0, "LC-ωPBE-D3(BJ)": 1.1, "CCSD(T)": -1.8, "ωB97M-V in C-PCM": -1.3}}], "net_reaction": {"about": "That bond's reaction with the neutral reagent, between separate molecules in the continuum with no explicit water, each at 1 mol/L but for water, which is pure. Against eight measured equilibria, ωB97M-V's net reactions are 28 kJ/mol (109%) too favourable for the four in which HF replaces a borate's OH, and 6 (47%) off on average for the rest.", "smiles": "O + [OH][Ga]([OH])(<-[OH2])[AsH2] >> [AsH3] + [OH][Ga]([OH])([OH])<-[OH2]", "free_energy_at_25_C_kJ_per_mol": {"ωB97M-V": -3.9, "PBE0-D3(BJ)": 5.7, "r²SCAN-D4": -3.4, "LC-ωPBE-D3(BJ)": -3.9, "CCSD(T)": -2.5, "ωB97M-V in C-PCM": -4.3}, "energy_without_thermal_terms_by_ωB97M-V_kJ_per_mol": 14.1}, "other_saddles_or_held_points": {"about": "These are the structures' own B3LYP-D4 energies, with no thermal terms, above the reactants' complex. None is on the paths above.", "list": [{"between": ["the reactants' complex", "the products' complex"], "is_a_saddle": true, "energy_kJ_per_mol": 141.0, "changing_bonds_ang": ["Ga–O 1.99", "Ga–As 3.49", "O–H 1.06"]}]}, "starts_in_the_search": 11986, "series": ["Ga(OH)₂(H₂O) bound to an element of group V, in which what changes is the group that leaves", "M(OH)₂(H₂O)–AsH₂, in which what changes is the element M", "Ga(OH)₂(H₂O)–AsH₂ with each etchant"], "structures_ang": {"the separate cluster": ["O 1.204 1.830 0.206", "Ga 0.105 0.478 -0.433", "O -0.895 -0.061 1.330", "O -1.271 1.436 -1.225", "As 0.986 -1.588 -1.354", "H 2.050 1.479 0.519", "H -0.441 -0.756 1.840", "H -1.039 0.674 1.952", "H -1.886 0.853 -1.692", "H 1.527 -2.030 0.004", "H -0.340 -2.316 -1.146"], "the reactants' complex": ["O -0.532 -1.379 -0.958", "Ga 0.837 -0.350 -0.189", "O -0.360 0.855 0.989", "O 1.479 -1.492 1.124", "As 2.286 1.034 -1.559", "O -2.598 -0.464 0.500", "H -0.657 -1.160 -1.893", "H -0.399 1.776 0.679", "H -1.298 0.497 0.949", "H 2.251 -1.116 1.573", "H 1.135 1.964 -1.936", "H 2.686 1.894 -0.361", "H -2.859 -1.102 1.182", "H -1.971 -0.956 -0.100"], "saddle 1": ["O 0.904 0.620 -2.452", "Ga -0.126 -0.240 -1.164", "O -1.176 -1.384 -2.187", "O -1.218 1.015 -0.225", "As 1.012 -1.136 0.820", "O -0.525 0.950 2.251", "H 1.580 1.181 -2.045", "H -1.744 -1.936 -1.630", "H -0.860 1.138 1.297", "H -1.436 1.805 -0.741", "H 0.781 -2.611 0.984", "H 2.504 -1.085 0.653", "H 0.277 -0.027 1.931", "H 0.030 1.708 2.507"], "intermediate 1": ["O -1.390 -1.848 1.536", "Ga -0.749 -0.301 0.749", "O -1.974 1.075 0.835", "O 0.802 0.398 1.502", "As -0.221 -0.809 -1.653", "O 1.962 2.091 -0.286", "H -0.779 -2.589 1.404", "H -2.807 0.841 0.402", "H 1.563 1.486 0.391", "H 1.435 -0.299 1.729", "H 0.884 -1.797 -1.882", "H -1.338 -1.389 -2.467", "H 2.396 2.786 0.229", "H 0.215 0.358 -2.487"], "saddle 2": ["O -0.545 1.736 0.861", "Ga -0.585 0.049 0.108", "O -0.869 -0.228 -1.699", "O -0.227 -1.373 1.242", "As 2.290 0.206 -0.377", "O -2.682 0.046 0.353", "H 0.359 2.077 0.912", "H -0.031 -0.357 -2.168", "H -3.123 -0.739 -0.012", "H -0.771 -2.141 1.008", "H 3.263 0.211 0.785", "H 2.943 1.334 -1.151", "H 2.948 -0.925 -1.142", "H -2.971 0.103 1.279"], "the products' complex": ["O 1.282 1.162 1.253", "Ga -0.498 0.724 1.211", "O -1.254 1.027 2.847", "O -1.533 1.236 -0.219", "As 1.098 -0.923 -1.909", "O -0.405 -1.299 1.060", "H 1.705 0.974 0.402", "H -2.222 1.018 2.805", "H -1.270 -1.747 1.064", "H -1.121 0.970 -1.055", "H 2.227 0.091 -1.795", "H 1.729 -1.668 -3.076", "H 0.024 -1.534 0.202", "H 0.238 -0.029 -2.790"]}, "run_times": ["search by a learned potential (OrbMol-v2) plus a model of solvation, 4 runs (11 to 14 atoms): 94 to 786 s each on 16 vCPUs (AMD EPYC).", "convergence of saddles, with the descents to their ends, by B3LYP-D4 in C-PCM water, in PySCF, 7 runs (14 atoms): 107 to 875 s each on 4 vCPUs (AMD EPYC, Intel Xeon).", "relaxation of the lowest candidates by B3LYP-D4 in C-PCM water, in PySCF, 8 runs (3 to 14 atoms): 17 to 427 s each on 4 vCPUs (AMD EPYC, Intel Xeon).", "vibrations by B3LYP-D4 in C-PCM water, in PySCF, 5 runs (14 atoms): 139 to 173 s each on 16 vCPUs (AMD EPYC, Intel Xeon).", "def2-TZVPD single points in PySCF, in four functionals in SMD water, and in ωB97M-V also in C-PCM and a vacuum, 9 runs (3 to 14 atoms): 18 to 365 s each on 4 vCPUs (AMD EPYC, Intel Xeon).", "vibrations by B3LYP-D4 in C-PCM water, in PySCF, 4 runs (3 to 11 atoms): 7 to 272 s each on 4 vCPUs (AMD EPYC).", "search by a learned potential (OrbMol-v2) plus a model of solvation, 3 runs (3 to 10 atoms): 10 to 220 s each on 4 vCPUs (AMD EPYC)."]}